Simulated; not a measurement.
{"formula": "CsBiMnCl6", "space_group": "P312", "property": "magnetic ground state among collinear orders", "method": {"name": "r²SCAN+U+rVV10 (U = 1.7 eV on Mn)", "program": "dft", "known_error": "On oxides and halides with a U in our tests, it told rightly whether a magnet has a net moment or is an antiferromagnet in 158 of 184, missed measured ordered moments by 0.3 μB on average, and gave an order to 10 of 11 that really have none. Its competing phases and elements may have used any of our builds. Put on one zero, their energies agreed within 0.13 meV per atom in nine of ten, but about one magnetic run in fifty ended in another state."}, "notes": ["The moments are spins alone, and a site's is that within a sphere whose radius is about 0.4 of its atom's shortest bond.", "The values with spin–orbit coupling rest on a further run, with no atom moved and the spins started along c. All the others leave it out.", "In our tests on five chlorides and bromides, the gap in r²SCAN with a U was up to 1.5 eV too narrow.", "With spin–orbit coupling a gap in r²SCAN+U+rVV10 is usually too narrow, so it needn't be nearer the real one than the gap without."], "caution": "Some of these results are doubtful; see the notes after them.", "values": {"magnetic_order": "ferromagnetic", "kind_of_order_is_decided_in_this_method": false, "net_moment_μB_per_formula_unit": 5.0, "magnetisation_T": 0.19, "site_moments_μB": {"Mn": 4.5}, "with_spin_orbit": {"sizes_of_spin_moments_μB": {"Mn": 4.5}, "net_spin_moment_μB_per_formula_unit": 5.0}, "without_it_on_the_same_k_points": {"sizes_of_spin_moments_μB": {"Mn": 4.5}, "net_spin_moment_μB_per_formula_unit": 5.0}, "list_of_orders": [{"order": "spins opposed in 2/3 of the Mn–Mn pairs at 6.84 Å and all at 7.60 Å", "energy_meV_per_magnetic_atom": -0.2}, {"order": "spins opposed in 2/3 of the Mn–Mn pairs at 6.84 Å and none at 7.60 Å", "energy_meV_per_magnetic_atom": -0.2}, {"order": "spins opposed in none of the Mn–Mn pairs at 6.84 Å and all at 7.60 Å", "energy_meV_per_magnetic_atom": 0.0}, {"order": "parallel spins", "energy_meV_per_magnetic_atom": 0}]}, "structure": {"cell": {"a": 6.84, "c": 7.598}, "sites": [["Cs", "1a", 0, 0, 0], ["Bi", "1d", "1/3", "2/3", 0.5], ["Mn", "1f", "2/3", "1/3", 0.5], ["Cl", "6l", 0.3822, 0.0188, 0.3017]], "relaxed_in": "r²SCAN+U+rVV10 (U = 1.7 eV on Mn)", "starting_structure": "a calculated one from the Alexandria database"}, "ground_state": {"method": "r²SCAN+U+rVV10", "program": "dft", "energy_above_hull_meV_per_atom": 38}, "notes_on_the_results": {"notes": ["By their coarse meshes of k-points, the list's energies can be several meV off.", "The lowest orders that were compared lie within 1 meV per magnetic atom of each other, so in this method the crystal would order only below about 10 K, if at all, unless other pairs of spins couple more strongly.", "The magnetic order is undecided, since the lowest states are too close to rank with confidence. One of them has opposed spins and no net moment, and the values are for another.", "No state is clearly lower than this one, of those found from four collinear starts. The list's distances and energies, per Mn, are from rougher runs with fewer k-points, on the structure relaxed from parallel spins. With the full k-points, and relaxed only where that promised a gain, the best other state lies 0.2 meV per Mn lower. That is so slight that parallel spins are shown by convention. The gap depends on the order: in r²SCAN+U+rVV10 and on the same k-points, another state, with opposed spins and no net moment, has a gap that is 0.06 eV wider."]}}